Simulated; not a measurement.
{"formula": "KFe2Mo2O10H3", "space_group": "C2/m", "property": "electronic permittivity and Born charges", "method": {"name": "HSE06 perturbation theory, with the ions held, on the structure from r²SCAN+U (U = 2.5 eV on Fe and 2.7 eV on Mo), in its magnetic order", "program": "dft", "known_error": "In our tests of HSE06 on 15 magnetic insulators, beside four in which it gave no value or didn't finish, the electronic permittivity was typically 6% from the measured one, and no crystal's mean error was much over 10%, except in two compounds of Eu, whose values were 20 and 51% too high, but no tested crystal was molecular or hydrogen-bonded."}, "notes": ["The indices and the reflectance, at normal incidence, hold well below the gap and above the vibrations, and the polarisability is by Clausius and Mossotti's relation. A single permittivity is a mean over directions, and the single index and the reflectance follow from the mean electronic permittivity. The principal indices are listed lowest first, and the birefringence is their spread.", "Tensors have x along a and y in the plane of a and b, and a Born tensor is that of the atom at its site's listed position, with a row for each direction of the field. An element's sites are numbered in the structure's order.", "The remaining notes are on the crystal's structure and ground state.", "In our tests on oxides, the gap in r²SCAN with a U missed measured ones by 0.5 eV on average, and was about as often too wide as too narrow.", "r²SCAN+U can choose the wrong magnetic order, or give one to a crystal that really has none."], "caution": "Some of these results are doubtful; see the notes after them.", "values": {"electronic_permittivity": 3.28, "refractive_index": 1.81, "principal_refractive_indices": [1.757, 1.81, 1.86], "birefringence": 0.103, "reflectance_below_the_gap": 0.083, "electronic_polarisability_Å3_per_formula_unit": 23.0, "electronic_permittivity_tensor": [[3.41, 0, 0.08], [0, 3.09, 0], [0.08, 0, 3.32]], "born_charges_e": [{"site": "K", "mean": 1.3, "tensor": [[1.32, 0, -0.13], [0, 1.4, 0], [0.16, 0, 1.18]]}, {"site": "Fe", "mean": 2.41, "tensor": [[2.68, -0.45, 0.43], [-0.37, 2.38, -0.74], [0.09, 0.07, 2.16]]}, {"site": "Mo", "mean": 4.1, "tensor": [[4.23, 0, -0.24], [0, 3.71, 0], [0.01, 0, 4.35]]}, {"site": "O1", "mean": -1.65, "tensor": [[-2.14, 0, -0.56], [0, -1.43, 0], [-0.3, 0, -1.38]]}, {"site": "O2", "mean": -1.57, "tensor": [[-0.93, 0, -0.54], [0, -0.66, 0], [-0.73, 0, -3.13]]}, {"site": "O3", "mean": -1.83, "tensor": [[-2.66, 0, 1.28], [0, -1.05, 0], [1.08, 0, -1.77]]}, {"site": "O4", "mean": -1.63, "tensor": [[-1.65, 1.09, -0.48], [1.07, -2.1, 0.49], [-0.36, 0.26, -1.15]]}, {"site": "H1", "mean": 1.14, "tensor": [[2.29, 0, 1.19], [0, 0.42, 0], [0.9, 0, 0.7]]}, {"site": "H2", "mean": 0.59, "tensor": [[0.31, 0, 0.06], [0, 0.34, 0], [0.04, 0, 1.13]]}]}, "structure": {"cell": {"a": 9.557, "b": 6.645, "c": 7.829, "beta": 116.21}, "sites": [["K", "2a", 0, 0, 0], ["Fe", "4f", 0.25, 0.25, 0.5], ["Mo", "4i", 0.4203, 0, 0.2182], ["O", "4i", 0.1423, 0, 0.5751], ["O", "4i", 0.2825, 0, 0.9817], ["O", "4i", 0.3189, 0, 0.366], ["O", "8j", 0.0395, 0.2832, 0.2634], ["H", "2c", 0, 0, 0.5], ["H", "4i", 0.177, 0, 0.7124]], "relaxed_in": "r²SCAN+U (U = 2.5 eV on Fe and 2.7 eV on Mo)", "starting_structure": "a calculated one from the Materials Cloud three-dimensional crystals database, as copied in the data set Massive Atomic Diversity"}, "ground_state": {"method": "r²SCAN+U", "program": "dft", "energy_above_hull_meV_per_atom": 14, "magnetic_order": "antiferromagnetic"}, "notes_on_the_results": {"notes": ["The structure's stability wasn't tested in HSE06. In r²SCAN+U a vibration at Γ is imaginary, at 659i cm⁻¹."]}, "run_times": {"this_property": ["HSE06 single point (18 atoms, 18 k-points, spin-polarised): 5.8 min on 16 vCPUs (AMD EPYC).", "HSE06 DFPT permittivity and Born charges with their ground state (18 atoms, 18 k-points, further k-points of its own for the field's response, spin-polarised): 5.7 min on 16 vCPUs (AMD EPYC).", "Together these used 3.1 vCPU-hours."]}}